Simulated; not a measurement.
{"formula": "KAs4O6Cl", "space_group": "P6/mmm", "property": "Seebeck coefficient against doping and temperature", "of": {"carriers": "holes"}, "method": {"name": "Boltzmann equation at a constant relaxation time, on r²SCAN's bands with spin–orbit coupling and without rVV10", "program": "The DFT code and BoltzTraP2 26.3.1", "known_error": "In our only tests with gaps over 1 eV in r²SCAN, on three oxides and TiCoSb, whose gaps reach 2.2 eV, it fell short of all 14 measured coefficients, typically by a third. Our checks add no k-points between the lines that a note describes, so a value can occasionally be off by several times what they show, above all where many bands cross near an edge, as in a supercell."}, "notes": ["Each mass is that of one parabolic band with as many holes and the same conductivity or Seebeck coefficient.", "The values without an axis are for grains of all orientations side by side.", "While one sign of carrier conducts, the coefficient depends on how the relaxation time changes with energy, and not on its length. The second set of values has scattering in proportion to the density of states, which in doped crystals missed measurements by more, nearly always falling short, and sometimes had the wrong sign.", "Doping only moves the Fermi level in the static crystal's bands, which is crude at 10²¹ per cm³. Phonon drag and polarons are left out, and whether the crystal can be so doped or so heated isn't calculated.", "The remaining notes are on the crystal's structure and ground state.", "The gap in r²SCAN+rVV10 is typically 20 to 30% too narrow, by our tests."], "caution": "Some of these results are doubtful; see the notes after them.", "values": {"net_doping_per_cm3": [1e+18, 1e+19, 1e+20, 1e+21], "seebeck_coefficient_microvolt_per_K": {"300 K": [698, 499, 302, 117], "600 K": [762, 563, 365, 169], "900 K": [794, 595, 397, 199]}, "seebeck_coefficient_with_scattering_by_density_of_states_microvolt_per_K": {"300 K": [662, 464, 266, 83], "600 K": [731, 532, 334, 142], "900 K": [773, 575, 377, 183]}, "seebeck_coefficient_by_axis_microvolt_per_K": {"a": {"300 K": [718, 519, 320, 126], "600 K": [769, 570, 372, 172], "900 K": [796, 597, 398, 198]}, "c": {"300 K": [680, 482, 285, 107], "600 K": [754, 555, 358, 165], "900 K": [792, 593, 395, 199]}}, "conductivity_over_relaxation_time_1e18_per_ohm_m_s": {"300 K": [0.018, 0.18, 1.8, 17], "600 K": [0.015, 0.15, 1.4, 13], "900 K": [0.012, 0.12, 1.2, 11]}, "conductivity_over_relaxation_time_by_axis_1e18_per_ohm_m_s": {"a": {"300 K": [0.013, 0.13, 1.3, 13], "600 K": [0.011, 0.11, 1.1, 11], "900 K": [0.0094, 0.094, 0.93, 8.7]}, "c": {"300 K": [0.029, 0.29, 2.8, 23], "600 K": [0.021, 0.21, 2.1, 18], "900 K": [0.017, 0.16, 1.6, 15]}}, "fermi_level_below_the_valence_band_top_eV": {"300 K": [-0.15, -0.09, -0.03, 0.06], "600 K": [-0.35, -0.24, -0.11, 0.02], "900 K": [-0.58, -0.4, -0.22, -0.02]}, "conductivity_mass_in_electron_masses": {"300 K": [1.6, 1.6, 1.6, 1.7], "600 K": [1.9, 1.9, 1.9, 2.1], "900 K": [2.4, 2.4, 2.4, 2.6]}, "seebeck_mass_in_electron_masses": {"300 K": [4.9, 4.9, 4.8, 4.4], "600 K": [4.0, 4.0, 4.0, 3.6], "900 K": [3.4, 3.4, 3.4, 3.2]}, "highest_power_factor_over_relaxation_time_1e10_W_per_m_K2_s": {"300 K": 25, "600 K": 38, "900 K": 43}, "doping_at_that_power_factor_per_cm3": {"300 K": 5e+20, "600 K": 8e+20, "900 K": 1e+21}, "seebeck_coefficient_at_that_power_factor_microvolt_per_K": {"300 K": 163, "600 K": 185, "900 K": 199}, "gap_of_these_bands_eV": 3.96}, "structure": {"cell": {"a": 5.237, "c": 8.738}, "sites": [["K", "1a", 0, 0, 0], ["As", "4h", "1/3", "2/3", 0.2933], ["O", "6i", 0.5, 0, 0.1814], ["Cl", "1b", 0, 0, 0.5]], "relaxed_in": "r²SCAN+rVV10", "starting_structure": "a measured one from the Crystallography Open Database"}, "ground_state": {"method": "r²SCAN+rVV10", "program": "dft", "energy_above_hull_meV_per_atom": 0, "magnetic_order": "none"}, "notes_on_the_results": {"notes": ["The bands have a gap of 3.96 eV, against a gap of 3.96 eV without spin–orbit coupling.", "Within 0.3 eV of their top, the valence bands have maxima at Γ (one valley), at L (3 valleys) and at a point near k = (0.39, 0.05, 0) (6 valleys, 0.22 eV lower). Here k is in the reciprocal axes of the conventional cell. Valleys with a barrier of under 15 meV between them count as one. Where two bands cross, the interpolation can make the crossing look like a valley.", "The sums count the calculated bands' states within 1.2 eV of the band edges, with BoltzTraP2's limit on the Fermi function's argument (fd._FD_XMAX) set to 60. For the second set, our script finds the mean squared velocity at each energy in bins of 0.005 meV, on up to eight randomly shifted k-meshes.", "BoltzTraP2 interpolated the bands from 253 k-points that symmetry leaves distinct, and misses further points near the edges by about 1 meV. The crystal's lattice planes lie up to 8.7 Å apart, so each k-point near a band edge was put on a line of 20 across the zone, at right angles to those planes. As a check, the sums were repeated with lines of half as many, and with a Fourier series that is smoother from one line to the next, each time with other random shifts. That changes the given tables of Seebeck coefficients and conductivities by 1% or less, with a coefficient's size taken as at least 86 μV/K and at most 500.", "The highest power factor is sought among the dopings of 10¹⁷ to 10²¹ per cm³ that give the coefficient the carriers' own sign, and leave the Fermi level within 0.5 eV of the gap. At 900 K it is still rising at one of those limits."]}, "run_times": {"this_property": ["r²SCAN single point, 2 runs (12 atoms): 7 s (75 k-points) and 8 s (245 k-points) on 4 vCPUs (AMD EPYC).", "r²SCAN single point with band energies, 2 runs (12 atoms, 75 k-points): 8 s (bands at 27 k-points) and 13 s (bands at 49 k-points) on 4 vCPUs (AMD EPYC).", "r²SCAN+SOC single point with band energies, 2 runs (12 atoms, 75 k-points): 9 s (bands at 24 k-points) and 24 s (bands at 111 k-points) on 16 vCPUs (AMD EPYC).", "r²SCAN+SOC single point with band energies (12 atoms, 75 k-points, bands at 160 k-points): 24 s on 16 vCPUs (Intel Xeon).", "BoltzTraP2, band interpolation and Boltzmann transport, 3 runs (12 atoms, 9 bands): from 12 s (138 irreducible k-points) to 16 s (253 irreducible k-points) on 4 vCPUs (AMD EPYC), summing to 43 s.", "BoltzTraP2, band interpolation and search for valleys (12 atoms, 9 bands, 99 irreducible k-points): 2 s on 4 vCPUs (Intel Xeon).", "Together these used 21 vCPU-minutes."]}}